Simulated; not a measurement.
{"property": "formation energy and charge levels of a defect in a 2D semiconductor or insulator", "host": "monolayer SnS (puckered)", "formula": "SnS", "defect": "a vacancy on a site of S", "symbol": "v_S", "series": ["Atoms on a site of S, in monolayer SnS, with what is put in changing", "Monolayers with a vacancy on the site of an anion, with the host changing"], "method": "Plane-wave PAW DFT in our DFT code, on a free-standing monolayer that repeats only in its plane, with no symmetry and no vibrations. r²SCAN+rVV10 made 88 rough relaxations in a cell of 48 sites at one k-point, from different sites, remade bonds, random moves and net spins, and from the lowest neutral shapes among 120 relaxations in the learned potential PET-MAD and in another. r²SCAN+rVV10 relaxed the lowest few at each charge in the main cell of 100 sites at Γ, and HSE06, which has no dispersion here, relaxed the lowest few of those, and each charge's shape at the next. r²SCAN+rVV10 also tried HSE06's lowest. rev-vdW-DF2 relaxed only r²SCAN+rVV10's lowest, or failing that HSE06's. Each of these three functionals has its own lattice, which is held. Forces were brought under 0.025 eV/Å. The charges from −2 to +2 were tried. The screened hybrid is a single point on HSE06's structure. It is r²SCAN with a share of exact exchange that follows the sheet's calculated screening, from 10% at short range to 100% at long range. Spin–orbit coupling is only in the values that name it, which are single points with any moment along the normal. Each listed charge's lowest state in the main cell was tested by our DFT code's search for lower electronic states. A charged cell is corrected to a lone defect by our own form of the dielectric-slab correction (after Komsa and others, Phys. Rev. X 4, 031044), with r²SCAN+rVV10's static polarisabilities and the far atoms' potentials.", "lab_check_and_known_error": "This kind missed its lab check for levels, sites and ionisation energies, and passed it for the type of doping. The levels were measured by tunnelling in Mo and W dichalcogenides on substrates, while these sheets are free, and are themselves uncertain by 0.1 to 0.35 eV. With spin–orbit shifts added, HSE06's one-electron levels missed 21 measured depths by 0.30 eV on average (14% of the gap, against a mark of 10%), mostly by being shallower, and ordered 87% of clearly different pairs rightly. Its charge transition levels missed 12 by 0.29 eV (15%), the screened hybrid's by 0.27 (14%), and both ordered only 55% rightly. HSE06 had the measured type of doping in 24 of 26 cases, and the site, shape or spin in 10 of 14, some of them measured on thicker crystals, and two hosts' ionisation energies missed by 3% on average. Before doubtful measurements were set aside those were 25 of 29, 10 of 15 and, for three hosts, 6%. No formation energy was checked against a measurement. In r²SCAN+rVV10, and mostly in Mo and W dichalcogenides, a cell about twice as large moved formation energies and levels by 0.02 eV on average (under 1% of the mean energy or gap), though a shallow carrier's can move by 0.2. In that functional VASP repeated 49 formation energies to 0.02 eV on average (0.7% of their mean size), and 99 levels to under 0.01 eV (0.3% of the gap). In 59 cases from across this kind, a search with three times the starts found an HSE06 state that was over 0.1 eV lower (4% of a typical gap) at 10 of 195 charges, by up to 0.85 eV, though at none in a Mo or W dichalcogenide.", "definitions": "A defect counts as named while its guests stay near their sites and no other atom leaves its own by most of a bond. Other defects of the same atoms, such as swaps, weren't searched in full. Charge transition levels are thermodynamic, between the lowest shapes and spins found at each charge, and include the weakly screened energy of charging a sheet in vacuum. Of the band gaps, only the screened hybrid's and G₀W₀'s have that energy too, so a level just beyond another method's edge (a negative depth) can be inside a free sheet's gap. The screened hybrid's depths can be a few tenths of an eV too large, as its gap is mostly wider than G₀W₀'s and lacks spin–orbit coupling. A substrate or a dielectric would narrow the gap, and make donors and acceptors shallower. A carrier spreads over the cell if its mean weight on the outer half of the atoms is over 60% of that on all. A charge that is only such a carrier isn't counted, and a method that doesn't hold a charge has no value for its levels. A defect that is positive at mid-gap acts as a donor, and one that is negative as an acceptor, while a neutral one may still be a deep trap. There two charges are given where a level lies within 0.1 eV, and a neutral defect's spread carrier counts as given up. The screening length is 2π times the in-plane polarisability. One-electron levels are Kohn–Sham eigenvalues above that method's valence band, aligned by the far atoms with no charge correction. They're among the ten bands on either side of the last filled one, less those that spread over the cell. Without spin or spin–orbit coupling each holds two electrons. HSE06's solid reservoirs have r²SCAN+rVV10's cells, which are scaled to its own minimum unless they hold layers, chains or molecules. In a limit that is rich in one of the host's elements, the monolayer sets the other's, and no further compound is considered. A method in which the monolayer is unstable against its elements has no such limits. Heights count from the bent sheet, and nearest atoms are in Å from the defect's middle, with z along the normal. Moments are Hirshfeld's. A small v is a vacancy.", "notes": ["v_S(+2) bends or strains the whole cell, so its energy depends on the cell's size.", "v_S(+2) fits the model of its charge poorly, so its correction is less sure.", "v_S(+1) ended with another shape in rev-vdW-DF2 than it started with.", "v_S(-2) fits the model of its charge poorly, so its correction is less sure.", "In HSE06 and the screened hybrid the charge +1 is stable over less than 0.15 eV, which is within the method's error.", "In HSE06 the charge -1 is stable over less than 0.15 eV, which is within the method's error."], "host_values": {"lattice_constants_Å": {"HSE06": [3.965, 4.439], "r²SCAN+rVV10": [3.959, 4.353], "rev-vdW-DF2": [4.053, 4.243]}, "bonds_in_HSE06_Å": {"Sn–S": [2.57, 2.66]}, "band_gap_eV": {"HSE06": 2.23, "screened hybrid": 3.08, "r²SCAN+rVV10": 1.87, "rev-vdW-DF2": 1.51, "r²SCAN+rVV10 with spin–orbit coupling": 1.79, "G₀W₀ from r²SCAN, on HSE06's structure": 3.07}, "valence_band_from_the_vacuum_eV": {"HSE06": -5.21, "screened hybrid": -5.67, "r²SCAN+rVV10": -4.95, "rev-vdW-DF2": -4.79, "r²SCAN+rVV10 with spin–orbit coupling": -4.96}, "static_screening_length_in_r²SCAN+rVV10_Å": 79.6, "carriers_trapped_by_the_perfect_sheet": {"about": "In the same cells and methods, the sheet with no defect was searched for a pair of holes or of electrons that traps itself, from joined atoms and broken bonds, and in HSE06 for a single carrier, from a few distortions. A positive depth means that they are lower trapped than in the band, and a negative one that the state is metastable. No barrier to trapping was calculated, and none of this was checked against a measurement.", "states": [{"carriers": "an electron", "structure_in_HSE06": "Of the host's atoms, these have drawn together: S–Sn from 3.37 to 2.67 Å. Of the host's atoms, these have drawn apart: S–Sn from 2.66 to 3.12 Å, S–Sn from 2.66 to 3.15 Å and S–Sn from 2.66 to 3.26 Å. The sheet bends by 0.3 Å across the cell. The largest moment is 0.31 μB, on Sn.", "transition": "(0/-1)", "below_the_conduction_band_eV": {"HSE06": -0.44, "screened hybrid": -0.01}}, {"carriers": "two electrons", "structure_in_HSE06": "Of the host's atoms, these have drawn together: S–Sn from 3.37 to 2.61 Å, S–Sn from 3.37 to 2.69 Å, S–Sn from 3.37 to 2.75 Å and Sn–Sn from 4.16 to 3.01 Å. Of the host's atoms, these have drawn apart: S–Sn from 2.66 to 3.18 Å, S–Sn from 2.66 to 3.24 Å and S–Sn from 2.66 to 3.52 Å. The sheet bends by 0.4 Å across the cell.", "transition": "(0/-2)", "below_the_conduction_band_eV": {"HSE06": -0.16, "screened hybrid": 0.28, "r²SCAN+rVV10": -0.3}}, {"carriers": "a hole", "structure_in_HSE06": "No bond is made or broken. The sheet bends by 0.2 Å across the cell. The largest moment is 0.32 μB, on Sn.", "transition": "(+1/0)", "above_the_valence_band_eV": {"HSE06": -0.15, "screened hybrid": 0.23}}, {"carriers": "two holes", "structure_in_HSE06": "Of the host's atoms, these have drawn together: S–Sn from 3.37 to 2.60 Å (×2). Of the host's atoms, these have drawn apart: S–Sn from 2.66 to 3.47 Å (×2). The sheet bends by 0.5 Å across the cell.", "transition": "(+2/0)", "above_the_valence_band_eV": {"HSE06": -0.08, "screened hybrid": 0.26, "r²SCAN+rVV10": -0.36}}]}, "formation_energy_eV_per_formula_unit": {"HSE06": -0.82, "r²SCAN+rVV10": -0.77, "rev-vdW-DF2": -0.83}}, "formation_energy_when_neutral_eV": {"from α-S": {"HSE06": 2.21, "r²SCAN+rVV10": 2.28, "rev-vdW-DF2": 2.02}, "Sn-rich": {"HSE06": 1.4, "r²SCAN+rVV10": 1.51, "rev-vdW-DF2": 1.19}, "S-rich": {"HSE06": 2.21, "r²SCAN+rVV10": 2.28, "rev-vdW-DF2": 2.02}}, "charge_with_the_Fermi_level_at_mid_gap": {"HSE06": "0", "screened hybrid": "0", "r²SCAN+rVV10": "0", "rev-vdW-DF2": "0"}, "charges_stable_within_the_gap": {"HSE06": [2, 1, 0, -1, -2], "screened hybrid": [2, 1, 0, -1, -2]}, "charge_transition_levels": [{"transition": "(+2/+1)", "from_the_vacuum_eV": {"HSE06": -4.48, "screened hybrid": -4.56, "r²SCAN+rVV10": -4.54, "rev-vdW-DF2": -4.58, "r²SCAN+rVV10 with spin–orbit coupling": -4.55}, "above_the_valence_band_eV": {"HSE06": 0.73, "screened hybrid": 1.11, "r²SCAN+rVV10": 0.42, "rev-vdW-DF2": 0.22, "r²SCAN+rVV10 with spin–orbit coupling": 0.41}, "below_the_conduction_band_eV": {"HSE06": 1.5, "screened hybrid": 1.97, "r²SCAN+rVV10": 1.45, "rev-vdW-DF2": 1.29, "r²SCAN+rVV10 with spin–orbit coupling": 1.38}}, {"transition": "(+1/0)", "from_the_vacuum_eV": {"HSE06": -4.38, "screened hybrid": -4.43, "r²SCAN+rVV10": -4.44, "rev-vdW-DF2": -4.41, "r²SCAN+rVV10 with spin–orbit coupling": -4.46}, "above_the_valence_band_eV": {"HSE06": 0.83, "screened hybrid": 1.24, "r²SCAN+rVV10": 0.51, "rev-vdW-DF2": 0.38, "r²SCAN+rVV10 with spin–orbit coupling": 0.5}, "below_the_conduction_band_eV": {"HSE06": 1.4, "screened hybrid": 1.84, "r²SCAN+rVV10": 1.36, "rev-vdW-DF2": 1.12, "r²SCAN+rVV10 with spin–orbit coupling": 1.28}}, {"transition": "(0/-1)", "from_the_vacuum_eV": {"HSE06": -3.33, "screened hybrid": -3.42, "r²SCAN+rVV10": -3.37, "rev-vdW-DF2": -3.29, "r²SCAN+rVV10 with spin–orbit coupling": -3.39}, "above_the_valence_band_eV": {"HSE06": 1.88, "screened hybrid": 2.25, "r²SCAN+rVV10": 1.58, "rev-vdW-DF2": 1.5, "r²SCAN+rVV10 with spin–orbit coupling": 1.57}, "below_the_conduction_band_eV": {"HSE06": 0.35, "screened hybrid": 0.84, "r²SCAN+rVV10": 0.29, "rev-vdW-DF2": 0.01, "r²SCAN+rVV10 with spin–orbit coupling": 0.22}}, {"transition": "(-1/-2)", "from_the_vacuum_eV": {"HSE06": -3.19, "screened hybrid": -3.22, "r²SCAN+rVV10": -3.19, "rev-vdW-DF2": -3.21, "r²SCAN+rVV10 with spin–orbit coupling": -3.21}, "above_the_valence_band_eV": {"HSE06": 2.03, "screened hybrid": 2.45, "r²SCAN+rVV10": 1.76, "rev-vdW-DF2": 1.58, "r²SCAN+rVV10 with spin–orbit coupling": 1.75}, "below_the_conduction_band_eV": {"HSE06": 0.21, "screened hybrid": 0.63, "r²SCAN+rVV10": 0.11, "rev-vdW-DF2": -0.07, "r²SCAN+rVV10 with spin–orbit coupling": 0.03}}], "agreement_of_the_methods": "HSE06, r²SCAN+rVV10 and rev-vdW-DF2 agree on the sign of the formation energy from the elements, and span 0.26 eV, or 11% of the largest. HSE06, screened hybrid, r²SCAN+rVV10 and rev-vdW-DF2 agree on its charge at mid-gap. From the vacuum, the 4 functionals' (+2/+1) levels span 0.10 eV, or 4% of HSE06's gap. From the vacuum, the 4 functionals' (+1/0) levels span 0.06 eV, or 3% of HSE06's gap. From the vacuum, the 4 functionals' (0/-1) levels span 0.13 eV, or 6% of HSE06's gap. From the vacuum, the 4 functionals' (-1/-2) levels span 0.03 eV, or 1% of HSE06's gap.", "states": [{"charge": 2, "method": "HSE06", "net_spin_μB": 0, "structure": "One S lies 0.68 Å inwards and 1.10 Å sideways from a site of S, with 3 Sn at 2.61 and 2.68 (×2) Å. From it, that site's other neighbours are 1 Sn at 2.94 Å. A site of S is empty, and around it Sn–Sn is 3.90, 3.97 and 4.72 Å, against 3.96 and 4.16 Å in the perfect sheet. Those two sites are 3.67 Å apart. Of the host's atoms, these have drawn together: S–Sn from 3.37 to 2.62 Å, S–Sn from 3.37 to 2.66 Å and S–Sn from 3.37 to 2.71 Å. Of the host's atoms, these have drawn apart: S–Sn from 2.66 to 3.25 Å, S–Sn from 2.66 to 3.48 Å and S–Sn from 2.66 to 3.84 Å.", "Bader_charges_e": ["S -1.05"], "one_electron_levels_in_the_gap_eV": {"HSE06": [], "r²SCAN+rVV10 with spin–orbit coupling": []}, "charge_correction_eV": 2.01, "nearest_atoms": ["S 0.35 -0.08 0.46", "Sn 0.48 2.23 -0.89", "Sn -1.51 0.63 2.16", "Sn 0.71 -1.60 -1.71", "Sn -3.29 2.99 -1.53", "S -2.52 2.72 0.92", "Sn 2.95 0.91 1.40", "Sn -3.14 -1.43 -1.31", "S 2.90 1.25 -1.14", "Sn -1.15 -3.81 1.49", "Sn 2.78 -3.83 1.48", "S 2.67 -3.13 -1.00", "S -1.18 -3.23 -1.02", "S 0.98 3.38 1.36", "S -3.30 -0.96 1.22"], "next_states_found": [{"higher_by_eV": {"HSE06": 0.2}, "net_spin_μB": 0, "structure": "A site of S is empty, and around it Sn–Sn is 4.41 and 4.86 (×2) Å, against 3.96 and 4.16 Å in the perfect sheet. Of the host's atoms, these have drawn together: S–Sn from 3.37 to 2.72 Å (×2)."}]}, {"charge": 1, "method": "HSE06", "net_spin_μB": 1, "structure": "A site of S is empty, and around it Sn–Sn is 3.21, 3.83 and 4.55 Å, against 3.96 and 4.16 Å in the perfect sheet. Of the host's atoms, these have drawn together: S–Sn from 3.37 to 2.74 Å. The sheet bends by 0.2 Å across the cell.", "largest_moments_μB": ["Sn 0.40", "Sn 0.36"], "one_electron_levels_in_the_gap_eV": {"HSE06": ["0.26: up, filled, 72% on Sn, 28% on S", "1.42: down, empty, 79% on Sn, 21% on S"], "r²SCAN+rVV10 with spin–orbit coupling": ["0.14: filled", "0.97: empty"]}, "charge_correction_eV": 0.5, "nearest_atoms": ["Sn 1.50 1.30 0.67", "Sn 0.10 -0.51 -1.58", "Sn -2.18 2.13 1.33", "Sn 1.96 -2.71 1.23", "Sn -1.91 -2.72 1.50", "S -1.89 -2.04 -0.98", "S -1.91 2.22 -1.20", "S 3.78 0.07 0.77", "S 1.96 -2.34 -1.33"], "next_states_found": [{"higher_by_eV": {"HSE06": 0.08}, "net_spin_μB": 1, "structure": "A site of S is empty, and around it Sn–Sn is 3.72, 3.78 and 4.09 Å, against 3.96 and 4.16 Å in the perfect sheet. The sheet bends by 0.2 Å across the cell."}, {"higher_by_eV": {"HSE06": 0.44}, "net_spin_μB": 1, "structure": "One S lies 0.64 Å inwards and 1.01 Å sideways from a site of S, with 3 Sn at 2.60, 2.66 and 2.68 Å. From it, that site's other neighbours are 1 Sn at 2.94 Å. One S lies 0.22 Å inwards and 1.07 Å sideways from a site of S, with 3 Sn at 2.58, 2.60 and 2.70 Å. From it, that site's other neighbours are 1 Sn at 3.77 Å. One S lies 0.31 Å outwards and 1.11 Å sideways from a site of S, with 3 Sn at 2.58 (×2) and 2.69 Å. From it, that site's other neighbours are 1 Sn at 3.48 Å. Around a taken site of S, Sn–Sn has closed from 4.16 to 3.23 Å. A site of S is empty, and around it Sn–Sn is 3.71, 3.97 and 4.58 Å, against 3.96 and 4.16 Å in the perfect sheet. The sheet bends by 0.2 Å across the cell."}]}, {"charge": 0, "method": "HSE06", "net_spin_μB": 0, "structure": "A site of S is empty, and around it Sn–Sn is 3.39 and 3.51 (×2) Å, against 3.96 and 4.16 Å in the perfect sheet. The sheet bends by 0.2 Å across the cell.", "one_electron_levels_in_the_gap_eV": {"HSE06": ["0.55: filled, 77% on Sn, 23% on S", "2.13: empty, 68% on Sn, 32% on S"], "r²SCAN+rVV10 with spin–orbit coupling": ["0.38 (×2): filled", "1.73 (×2): empty"]}, "nearest_atoms": ["Sn -1.70 1.46 1.13", "Sn 1.70 1.47 1.13", "Sn 0.00 -0.29 -1.39", "Sn -1.93 -2.64 1.29", "Sn 1.93 -2.64 1.30", "S -1.93 -2.17 -1.21", "S 1.93 -2.17 -1.21", "S -1.98 2.22 -1.28", "S 1.98 2.22 -1.29", "S 3.89 -0.01 0.91", "S -3.89 -0.01 0.92"], "next_states_found": [{"higher_by_eV": {"HSE06": 0.01}, "net_spin_μB": 0, "structure": "One Sn lies 0.40 Å from the sheet's middle plane, bridging two atoms, with 2 S at 2.53 and 2.60 Å and 2 Sn at 2.99 Å. One Sn lies 0.25 Å outwards and 1.08 Å sideways from a site of Sn, with 2 S at 2.57 and 2.63 Å and 1 Sn at 2.99 Å. From it, that site's other neighbours are 1 S at 3.88 Å. A site of Sn is empty, and around it S–S is 3.73 Å, against 3.66 Å in the perfect sheet. A site of S is empty. The sheet bends by 0.4 Å across the cell."}, {"higher_by_eV": {"HSE06": 0.07}, "net_spin_μB": 0, "structure": "A site of S is empty, and around it Sn–Sn is 3.20, 3.82 and 4.33 Å, against 3.96 and 4.16 Å in the perfect sheet. The sheet bends by 0.2 Å across the cell."}]}, {"charge": -1, "method": "HSE06", "net_spin_μB": 1, "structure": "One Sn lies 0.30 Å outwards and 1.26 Å sideways from a site of S, with 1 S at 2.64 Å and 2 Sn at 3.12 Å. A site of Sn is empty, and around it S–S is 3.73 Å, against 3.66 Å in the perfect sheet. Those two sites are 2.66 Å apart. The sheet bends by 0.2 Å across the cell.", "largest_moments_μB": ["Sn 0.36", "Sn 0.26", "Sn 0.06"], "Bader_charges_e": ["Sn +0.35"], "one_electron_levels_in_the_gap_eV": {"HSE06": ["0.51: up, filled, 80% on Sn, 20% on S", "0.95: up, filled, 72% on Sn, 28% on S", "0.61: down, filled, 81% on Sn, 19% on S", "1.81: down, empty, 73% on Sn, 26% on S"], "r²SCAN+rVV10 with spin–orbit coupling": ["0.36: filled", "0.44: filled", "0.80: filled", "1.42: empty"]}, "charge_correction_eV": 0.53, "nearest_atoms": ["Sn 0.03 -0.11 1.35", "S 0.84 1.20 -0.79", "Sn -0.94 -1.24 -1.38", "Sn -2.92 0.90 1.28", "S 3.09 -1.17 1.00", "Sn 0.89 -3.38 1.15", "Sn -2.94 -3.44 1.26", "S 2.91 3.57 1.26", "S -1.08 3.61 1.09", "S -2.98 -3.03 -1.23", "S -3.03 1.46 -1.18", "Sn 2.80 2.96 -1.21", "Sn 4.86 0.68 1.49", "S 1.02 -3.11 -1.36", "S -4.94 -0.82 0.96"], "next_states_found": [{"higher_by_eV": {"HSE06": 0.17}, "net_spin_μB": 1, "structure": "A site of S is empty, and around it Sn–Sn is 3.27 (×2) and 3.46 Å, against 3.96 and 4.16 Å in the perfect sheet."}]}, {"charge": -2, "method": "HSE06", "net_spin_μB": 0, "structure": "One Sn lies 0.39 Å outwards and 0.84 Å sideways from a site of S, with 1 S at 2.68 Å and 3 Sn at 3.00, 3.04 and 3.14 Å. A site of Sn is empty, and around it S–S is 3.75 Å, against 3.66 Å in the perfect sheet. Those two sites are 2.66 Å apart. Of the host's atoms, these have drawn apart: S–Sn from 2.66 to 3.12 Å. The sheet bends by 0.3 Å across the cell.", "Bader_charges_e": ["Sn +0.09"], "one_electron_levels_in_the_gap_eV": {"HSE06": ["0.57: filled, 80% on Sn, 20% on S", "1.00: filled, 76% on Sn, 24% on S"], "r²SCAN+rVV10 with spin–orbit coupling": ["0.42 (×2): filled", "0.84 (×2): filled"]}, "charge_correction_eV": 2.07, "nearest_atoms": ["Sn -0.65 -0.62 1.60", "S 0.45 0.75 -0.42", "Sn -1.29 -1.61 -1.21", "Sn -3.38 0.63 1.60", "Sn 0.52 -3.53 1.35", "S 2.87 -1.63 1.17", "Sn -3.26 -3.72 1.28", "S 2.57 3.28 1.47", "S -1.43 3.29 1.29", "Sn 2.37 2.52 -0.95", "S -3.39 1.13 -0.93", "S -3.36 -3.38 -1.21", "Sn -1.26 2.59 -1.19", "S 0.75 -3.44 -1.19", "Sn 4.57 0.27 1.67"]}], "lowest_neutral_shapes_of_the_search": [{"method": "r²SCAN+rVV10, roughly, in the small cell", "above_the_lowest_eV": 0.0, "net_spin_μB": 0, "structure": "A site of S is empty, and around it Sn–Sn is 3.38 and 3.48 (×2) Å, against 3.96 and 4.17 Å in the perfect sheet."}, {"method": "r²SCAN+rVV10, roughly, in the small cell", "above_the_lowest_eV": 0.14, "net_spin_μB": 0, "structure": "One Sn lies 0.57 Å inwards and 1.35 Å sideways from a site of S, with 2 S at 2.53 and 2.63 Å and 2 Sn at 2.96 and 3.01 Å. A site of Sn is empty, and around it S–S is 3.68 Å, against 3.62 Å in the perfect sheet. Those two sites are 2.67 Å apart. Of the host's atoms, these have drawn together: S–Sn from 3.31 to 2.66 Å. Of the host's atoms, these have drawn apart: S–Sn from 2.67 to 3.65 Å. The sheet bends by 0.2 Å across the cell."}, {"method": "r²SCAN+rVV10, roughly, in the small cell", "above_the_lowest_eV": 0.89, "net_spin_μB": 0, "structure": "One Sn lies 0.38 Å outwards and 1.20 Å sideways from a site of Sn, with 2 S at 2.57 and 2.76 Å and 1 Sn at 3.06 Å. From it, that site's other neighbours are 1 S at 3.81 Å. One S lies 0.41 Å inwards and 1.15 Å sideways from a site of S, with 3 Sn at 2.57, 2.61 and 2.63 Å. From it, that site's other neighbours are 1 Sn at 4.02 Å. A site of S is empty, and around it Sn–Sn is 5.17 Å, against 4.17 Å in the perfect sheet. Of the host's atoms, these have drawn together: S–Sn from 3.31 to 2.77 Å. The sheet bends by 0.2 Å across the cell."}, {"method": "r²SCAN+rVV10, roughly, in the small cell", "above_the_lowest_eV": 1.03, "net_spin_μB": 0, "structure": "One Sn lies 0.71 Å beyond the sheet's outer plane of atoms, bridging two atoms, with 2 S at 2.58 and 2.61 Å and 1 Sn at 3.07 Å. One S lies 1.04 Å inwards and 1.38 Å sideways from a site of S, with 3 Sn at 2.54, 2.58 and 2.66 Å. From it, that site's other neighbours are 1 Sn at 3.30 Å. A site of Sn is empty, and around it S–S is 3.90 Å, against 3.96 Å in the perfect sheet. A site of S is empty, and around it Sn–Sn is 3.75, 4.13 and 4.53 Å, against 3.96 and 4.17 Å in the perfect sheet. Of the host's atoms, these have drawn together: S–Sn from 3.31 to 2.61 Å, S–Sn from 3.31 to 2.70 Å, S–Sn from 3.31 to 2.72 Å, S–Sn from 3.31 to 2.78 Å and S–Sn from 3.31 to 2.80 Å (×2), among others. Of the host's atoms, these have drawn apart: S–Sn from 2.67 to 3.18 Å, S–Sn from 2.67 to 3.32 Å, S–Sn from 2.67 to 3.63 Å and S–Sn from 2.67 to 3.77 Å. The sheet bends by 0.3 Å across the cell."}], "run_times": ["r²SCAN+rVV10 single point in our DFT code (48 atoms): 20 s on 4 vCPUs (AMD EPYC).", "r²SCAN+rVV10 rough relaxations of the search, up to eight in turn, in our DFT code, 17 runs (47 atoms): 79 to 1,276 s each on 4 vCPUs (AMD EPYC, Intel Xeon).", "relaxations with a learned potential, and not DFT (47 atoms): 4 s on one shared H100.", "relaxations with the learned potential PET-MAD, and not DFT (47 atoms): 102 s on 16 vCPUs (AMD EPYC).", "r²SCAN+rVV10 single point in our DFT code, 7 runs (99 to 100 atoms): 27 to 102 s each on 16 vCPUs (AMD EPYC, Intel Xeon).", "r²SCAN+rVV10 relaxation in our DFT code, 11 runs (99 atoms): 52 to 440 s each on 16 vCPUs (AMD EPYC, Intel Xeon).", "HSE06 single point in our DFT code (100 atoms): 14 s on one H100.", "HSE06 relaxation in our DFT code, 18 runs (99 atoms): 10 to 34 s each on one H200.", "HSE06 search for a lower electronic state in our DFT code, 5 runs (99 atoms): 22 to 39 s each on one H200.", "r²SCAN+rVV10 search for a lower electronic state in our DFT code, 8 runs (99 atoms): 108 to 554 s each on 16 vCPUs (AMD EPYC, Intel Xeon).", "screened hybrid single point in our DFT code (100 atoms): 29 s on one H100.", "screened hybrid single point with a search for a lower electronic state in our DFT code, 5 runs (99 atoms): 30 to 79 s each on one H200.", "rev-vdW-DF2 single point in our DFT code (100 atoms): 29 s on 16 vCPUs (AMD EPYC).", "rev-vdW-DF2 relaxation with a search for a lower electronic state in our DFT code, 5 runs (99 atoms): 58 to 262 s each on 16 vCPUs (AMD EPYC, Intel Xeon).", "r²SCAN+rVV10 spin–orbit single point in our DFT code (100 atoms): 15 s on one H200.", "r²SCAN+rVV10 spin–orbit single point with a search for a lower electronic state in our DFT code, 5 runs (99 atoms): 9 to 22 s each on one H200.", "HSE06 search for a lower electronic state in our DFT code, 2 runs (99 atoms): 592 to 1,791 s each on 16 vCPUs (AMD EPYC, Intel Xeon)."]}